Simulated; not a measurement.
{"formula": "Mg2C3", "space_group": "Pnnm", "property": "refractive index and optical absorption", "method": {"name": "r²SCAN by independent particles, moved to HSE06's gap, without excitons, local fields, phonons or spin–orbit coupling", "program": "dft", "known_error": "In our tests on 54 crystals with direct gaps over 1.2 eV, it missed the refractive index measured below the gap by 3% on average, while Abbe numbers were about a quarter too high, and absorption near the edge was often only half the measured."}, "notes": ["Local fields, which are strong in a molecule or a molecular ion, would lower the index most along its bonds, and can halve the birefringence.", "The onsets share the error of HSE06's gap. In our tests on 150 semiconductors to which it gave 1 to 4 eV, HSE06 missed the measured gap by 0.3 eV on average, and was up to about 1 eV too narrow in ionic ones.", "Coordinates of k are in the reciprocal axes of the conventional cell.", "The remaining notes are on the crystal's structure and ground state.", "The gap in r²SCAN is typically 20 to 30% too narrow, by our tests."], "caution": "Some of these results are doubtful; see the notes after them.", "values": {"refractive_index_at_long_wavelengths": 2.35, "electronic_permittivity": 5.51, "refractive_index_at_589_nm": 2.5, "refractive_index_at_589_nm_by_polarisation": {"along a": 3.02, "along b": 2.42, "along c": 1.94}, "birefringence_at_long_wavelengths": 0.88, "birefringence_at_589_nm": 1.085, "abbe_number": null, "onset_of_direct_absorption_at_1_per_μm_eV": 3.57, "onset_above_band_gap_eV": 1.14, "onset_of_direct_absorption_at_10_per_μm_eV": 3.86, "direct_absorption_at_589_nm_per_μm": 0, "efficiency_of_an_ideal_solar_cell_0.5_μm_thick_by_direct_absorption_percent": 0.6}, "structure": {"cell": {"a": 5.263, "b": 6.401, "c": 3.718}, "sites": [["Mg", "4g", 0.3917, 0.209, 0], ["C", "2a", 0, 0, 0], ["C", "4g", 0.207, 0.8827, 0]], "relaxed_in": "r²SCAN", "starting_structure": "a calculated one from the Materials Project"}, "ground_state": {"method": "r²SCAN", "program": "dft", "energy_above_hull_meV_per_atom": 59, "magnetic_order": "none"}, "notes_on_the_results": {"notes": ["Every transition is moved up by 0.54 eV, which makes the least direct gap 3.52 eV, as in HSE06. The band gap in HSE06 is 2.42 eV, and without phonons nothing is absorbed between the two.", "The transition across r²SCAN's least direct gap, at a point near k = (0.5, 0.3, 0), is weak: its Kane energy 2|p|²/m is 0.15 eV, as a mean over polarisations (0.00 along a, 0.00 along b and 0.45 along c). Several states lie at each end, and the Kane energy is summed over those at one end. The first transition at that point whose mean Kane energy is 1 eV or more lies 0.45 eV higher.", "Some polarisation reaches 1 per μm at 3.52 eV, and at 3.68 eV all of them do, a spread of 0.16 eV. By axis, it is first reached at 3.59 eV along a, 3.68 eV along b and 3.52 eV along c.", "Up to 11 eV, the mean ε₂, smoothed, has peaks of 12 at 4.2 eV and 4.4 at 9.4 eV.", "The mean index rises by 0.1328 from 656 to 486 nm, for an Abbe number of 11.3, which doesn't count, since the crystal absorbs at or near those wavelengths.", "Sunlight (AM1.5G) offers 7.2 mA/cm² above the band gap of 2.42 eV, of which a film 500 nm thick on a mirror, with no reflection at its front, absorbs 0.3. With only the radiative loss of a perfect absorber with that gap, a film's efficiency would be 0.6%. That counts only direct absorption. With so indirect a gap a real film also absorbs with a phonon's help, as silicon does, and could be far more efficient."]}, "run_times": {"this_property": ["HSE06 single point with band energies (10 atoms, 90 k-points, bands at 3 k-points): 25 s on 16 vCPUs (Intel Xeon).", "r²SCAN single point with independent-particle optics, 2 runs (10 atoms, 144 k-points): 6 s (1 k-point for the optics, 16 empty bands) and 2.0 min (29 empty bands) on 4 vCPUs.", "Together these used 15 vCPU-minutes."]}}